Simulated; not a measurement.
{"formula": "C20H24Cl2N8Ru", "space_group": "I4", "property": "spin–orbit splittings at the band edges", "method": {"name": "r²SCAN with spin–orbit coupling", "program": "dft", "known_error": "In our tests on 11 semiconductors with no atom heavier than tellurium, r²SCAN's split-off energies were typically 5% under the measured ones (in Carrier and Wei, arXiv:cond-mat/0403409), while its gaps are usually too narrow, and its spin splittings have had only one test against measurement (Sakano et al., arXiv:1205.3005)."}, "notes": ["The bands, and so the gap, were made self-consistent with spin–orbit coupling, with no atom moved.", "Coordinates of k are in the reciprocal axes of the conventional cell."], "caution": "The crystal's structure or ground state is in some doubt; see the notes after the results.", "structure": {"cell": {"a": 11.427, "c": 8.367}, "sites": [["Ru", "2a", 0, 0, -0.0042], ["C", "8c", 0.0089, 0.2923, 0.5192], ["C", "8c", 0.0378, 0.2468, 0.097], ["C", "8c", 0.1148, 0.6677, 0.513], ["C", "8c", 0.1681, 0.1923, 0.9034], ["C", "8c", 0.1974, 0.7168, 0.4098], ["N", "8c", 0.0764, 0.1626, -0.0031], ["N", "8c", 0.0785, 0.3543, 0.1086], ["H", "8c", 0.0164, 0.1986, 0.4962], ["H", "8c", 0.0328, 0.7787, 0.1758], ["H", "8c", 0.0582, 0.3393, 0.427], ["H", "8c", 0.0476, 0.3143, 0.6344], ["H", "8c", 0.125, 0.8002, 0.8231], ["H", "8c", 0.1761, 0.7924, 0.337], ["Cl", "2a", 0, 0, 0.2833], ["Cl", "2a", 0, 0, 0.7123]], "relaxed_in": "r²SCAN+rVV10", "starting_structure": "a measured one from the Crystallography Open Database"}, "values": {"r²SCAN_gap_without_the_coupling_eV": 1.93, "r²SCAN_gap_with_the_coupling_eV": 1.86, "valence_top_at": "near k = (0.92, 0, 0.08)", "conduction_bottom_at": "near k = (0.31, 0.46, 0.02)", "valence_spin_splitting_meV": 14, "valence_spin_splitting_coefficient_α_eV_Å": 0.11, "conduction_spin_splitting_meV": 3, "conduction_spin_splitting_coefficient_α_eV_Å": "under 0.05"}, "ground_state": {"method": "r²SCAN+rVV10", "program": "dft", "energy_above_hull_meV_per_atom": 194, "magnetic_order": "none"}, "notes_on_the_results": {"notes": ["Without the coupling, neither edge is a threefold level that lies clear of the other bands, so no split-off energy is given.", "Spins at the valence edge: the band's two branches lie 14 meV apart. The edge lies 0.078 Å⁻¹ from the zone-boundary point k = (1, 0, 0), where time reversal makes them meet, and 3.3 meV higher than the band there. Near that point they part by 2αk, with a linear coefficient α of 0.11 eV Å along [0 0 1] and next to nothing across it. The spins keep mostly to one axis, along [0 0 1]. Their component along it makes up 100% of their squared length, with each direction of k weighted by its splitting squared. But the spin–orbit field that splits the branches keeps less to one axis than the spins do, since they follow it more fully along some axes than along others. The field's share, which is the largest α² over the sum of α² along α's three principal axes, is 97%, and counts as the overall share. Rashba's pattern makes up 0% of the spins' squared length, with the same weights.", "Spins at the conduction edge: the band's two branches lie 3.0 meV apart. The edge lies 0.107 Å⁻¹ from the zone-boundary point k = (0.5, 0.5, 0), where time reversal makes them meet, and 2.8 meV lower than the band there. Near that point they have no splitting that is linear in k, or one with a coefficient under 0.05 eV Å. The fit gives about 0.010, which is too small to be resolved here.", "The remaining notes are on the crystal's structure and ground state.", "Its volume ends 7% smaller and its cell's c ends 9% shorter than in the measured structure from which it began. The calculation leaves out thermal and zero-point expansion.", "In our tests on crystals of molecules, so narrow a gap in r²SCAN+rVV10 was typically 25 to 40% narrower than HSE06's."]}, "run_times": {"this_property": ["r²SCAN single point, 2 runs (55 atoms): 8 s (3×3×3 k-mesh) and 19 s (96 k-points) on 16 vCPUs.", "r²SCAN single point with band energies, 2 runs (55 atoms, 3×3×3 k-mesh): 16 s (bands at 27 k-points) and 22 s (bands at 6 k-points) on 16 vCPUs.", "r²SCAN+SOC single point with band energies (55 atoms, 3×3×3 k-mesh, with a search for the band edges over many further k-points): 49 s on 16 vCPUs (AMD EPYC).", "Together these used 30 vCPU-minutes."]}}